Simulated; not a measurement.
{"formula": "Li3AgTh2Te6", "space_group": "C2/m", "property": "electric field gradients and quadrupole couplings", "method": {"name": "r²SCAN+rVV10", "program": "dft", "known_error": "In our tests on 74 crystals, 83 quadrupole couplings of various elements lay typically 10% from the measured ones, and within 25% four times in five, though small ones can be far off."}, "notes": ["The gradients are for atoms at rest. Vzz is the tensor's principal value of largest size. A coupling is the size of eQVzz/h, for the isotope's tabulated quadrupole moment Q (Stone, IAEA, INDC(NDS)-0833, 2021). A site's number counts its element's sites in the structure's order.", "Spin–orbit coupling is left out, which can move the gradients at and beside Th and Te. In our tests it moved some heavy elements' by next to nothing, and Bi's in Bi₂Se₃ by over half.", "We haven't compared a gradient at Th with measurement, so the known error doesn't cover it.", "The remaining notes are on the crystal's structure and ground state.", "r²SCAN+rVV10 puts Cu's and Ag's filled d levels too high, so such a compound's gap is typically 0.6 to 1.1 eV too narrow, and can close."], "values": {"sites": {"Li1": {"Vzz_1e21_V_per_m2": -0.031, "asymmetry": 0.17, "Vzz_axis": "towards a neighbouring Te", "isotope": "7Li", "quadrupole_coupling_size_MHz": 0.03, "highest_NQR_line_MHz": 0.015}, "Li2": {"Vzz_1e21_V_per_m2": 0.013, "asymmetry": 0.13, "Vzz_axis": "towards a neighbouring Te", "isotope": "7Li", "quadrupole_coupling_size_MHz": 0.012, "highest_NQR_line_MHz": 0.006}, "Ag": {"Vzz_1e21_V_per_m2": 0.85, "asymmetry": 0.41}, "Th": {"Vzz_1e21_V_per_m2": 0.24, "asymmetry": 0.64, "isotope": "229Th", "quadrupole_coupling_size_MHz": 18.0, "highest_NQR_line_MHz": 5.06}, "Te1": {"Vzz_1e21_V_per_m2": 6.57, "asymmetry": 0.64}, "Te2": {"Vzz_1e21_V_per_m2": 7.26, "asymmetry": 0.48}}}, "structure": {"cell": {"a": 7.579, "b": 13.129, "c": 7.465, "beta": 109.8}, "sites": [["Li", "2a", 0, 0, 0], ["Li", "4g", 0, 0.3296, 0], ["Ag", "2d", 0, 0.5, 0.5], ["Th", "4h", 0, 0.1663, 0.5], ["Te", "4i", 0.2537, 0, 0.7624], ["Te", "8j", 0.2481, 0.166, 0.2416]], "relaxed_in": "r²SCAN+rVV10", "starting_structure": "a calculated one from the Alexandria database"}, "ground_state": {"method": "r²SCAN+rVV10", "program": "dft", "energy_above_hull_meV_per_atom": 42, "magnetic_order": "none"}, "run_times": {"this_property": ["r²SCAN+rVV10 single point with electric field gradients (12 atoms, 5×5×5 k-mesh): 18 s on 16 vCPUs (Intel Xeon)."]}}